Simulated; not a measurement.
{"formula": "La3Ga3Ge2", "space_group": "Cmcm", "property": "Bader charges", "method": {"name": "r²SCAN, with Bader's analysis of the density", "program": "our DFT code", "known_error": "In our tests on over 100 crystals, our DFT code's and VASP's mean charges of an element differed by 0.01 e in the median, and by about 0.3 e at most, in perchlorates, where our DFT code's match a calculation with all the electrons."}, "notes": ["Sites are numbered by element in the order of the structure's list, and are given only where an element's atoms differ by 0.05 e or more.", "A Bader charge is not an oxidation state: in a salt it's usually smaller, and in an alloy it also counts how the atoms share the space.", "Our own script averages the atoms' charges, and gives any maximum of the density on a bond between two like atoms of a non-metal or metalloid to those atoms.", "Electrons between the atoms, as in an electride, count as an atom's unless the density has a maximum there."], "values": {"mean_charges_e": {"La": 1.38, "Ga": -0.61, "Ge": -1.15}, "charges_of_unlike_sites_e": {"La1": 1.31, "La2": 1.41, "Ga1": -0.75, "Ga2": -0.54}, "mean_basin_volumes_Å3": {"La": 24.8, "Ga": 23.9, "Ge": 26.5}}, "structure": {"cell": {"a": 4.2, "b": 11.671, "c": 16.248}, "sites": [["La", "4c", 0, 0.0554, 0.25], ["La", "8f", 0, 0.3478, 0.0892], ["Ga", "4c", 0, 0.7873, 0.25], ["Ga", "8f", 0, 0.0541, 0.063], ["Ge", "8f", 0, 0.3537, 0.617]], "relaxed_in": "r²SCAN", "starting_structure": "a calculated one from the Alexandria database"}, "ground_state": {"method": "r²SCAN", "program": "our DFT code", "energy_above_hull_meV_per_atom": 68, "magnetic_order": "none"}, "run_times": {"this_property": ["Our DFT code, r²SCAN single point with Bader charges (16 atoms, 288 k-points): 30 s on 16 vCPUs (Intel Xeon)."]}}